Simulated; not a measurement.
{"property": "XPS core-level shifts at a defect", "host": "orthorhombic Si₂N₂O", "formula": "Si2N2O", "space_group": "Cmc2_1", "defect": "O on a site of N next to a vacancy of Si", "symbol": "O_N–v_Si(-3)", "charge": -3, "series": ["Core-level shifts of the host's atoms around native defects in orthorhombic Si₂N₂O"], "method": "Every value is calculated by DFT, and not measured, in the plane-wave PAW program VASP 6.6.1. The cell has 160 sites, on a lattice from r²SCAN in our DFT code, with one mean-value k-point, a cutoff of 410 eV and the PAW files N, O and Si_GW. The start is the lowest state of this charge in an earlier search of many sites, shapes and spins, in r²SCAN and HSE06. Its relaxation is in the meta-GGA r²SCAN, as a closed shell. That state's bonds, charges and core levels are used to choose at most three atoms, within 5.5 Å of the defect. On that structure, r²SCAN, the screened hybrid HSE06 and the GGA PBEsol give each one's binding energy as the difference of two total energies (ΔSCF), without and with a whole core hole. Its electron leaves the cell, the valence electrons relax, and the atoms and the other core electrons are held. The hole has no spin, and there is no spin–orbit coupling. Such an energy holds a constant of the PAW file, so only its shift is given, from a reference in the same supercell. Our own code aligns each cell with the perfect one by its far atoms' core levels, and takes out the potential of a charged defect's images, as Kumagai and Oba's point charges (Phys. Rev. B 89, 195205) in the crystal's calculated static permittivity. Bader charges are from critic2, with the smooth valence density summed in the whole density's basins, so they can differ from all-electron ones. The warm-ups start from neutral atoms' density, which in a charged cell draws a harmless warning from VASP's mixer (BRMIX).", "definitions": "A positive shift is to a higher binding energy. It's that between two peaks of one sample, with one Fermi level, in the limit of few defects. A defect that moves the Fermi level also moves all the peaks together, which isn't counted. A charged defect's own potential is counted, with no screening by free carriers or by a nearby defect of the other sign. The initial-state part is from the Kohn–Sham core level in the ground state, and the screening part is the rest, which is negative where the electrons screen the hole better than at the reference. The final state is the one that an SCF with a closed shell reached, and there are no satellites, widths or intensities. Few atoms lie beside a dilute defect, so a shift doesn't show that its peak could be seen. A small v is a vacancy.", "lab_check": "This method missed its lab check, whose mark was a mean miss of 25%. On 36 shifts of a host's atom with one or two known bonds changed, r²SCAN's mean miss was 0.63 eV, or 56% of the measured shifts' mean size (59% in HSE06 and 52% in PBEsol). Of the 34 that were measured at 0.3 eV or more, it gave 33 the right sign and 1 almost no shift, but it gave the smaller shift of Si–H in silicon the wrong sign. All are lines of O, C, Si, Ge or As, so no metal's line was checked, and none was measured at a lone defect in a bulk crystal. They are of the same bond at a surface, at an interface or in a film, where its strain, screening and charge differ. Our shift was too large in 13 of the 14 where our defect was charged (mostly O–H), and too small in 15 of the 22 where it was neutral. On 6 shifts between two forms of a guest, mostly in heavily doped or implanted samples, r²SCAN's mean miss was 2.55 eV (89%), with every sign right. Most of that miss is from two shifts in SiO₂ between forms of opposite charge, which it made about 2.5 times too large.", "known_error": "In our tests in r²SCAN, a cell about twice as large moved 35 shifts at 16 charged defects by a mean 0.02 eV (1.5% of their mean size) and at most 0.08, and 12 shifts at 6 neutral ones by a mean 0.04 eV (6%) and at most 0.15, at a deep defect in silicon. A cutoff of 600 eV with harder PAW files for the light elements moved 20 shifts by a mean 0.01 eV (0.7%). Like atoms' core levels in the perfect cells differ by up to 0.04 eV, and mostly by under 0.01, so a shift of under 0.1 eV means little. Searching 61 defects again, with three times the random moves, found a lower state at 7 of their 183 stable charges (4%).", "notes": ["In our tests on a few gas molecules, the frozen core of this PAW file for Si made Si 2p shifts about 10% larger than all-electron ΔSCF's in PySCF with bonds to F or Cl, and about 20% with bonds to O."], "lines": [{"line": "Si 2p", "atom": "Si1", "which": "part of the defect itself, on no site of Si's own or sharing one", "neighbours_in_r²SCAN": "3 O at 1.60 to 1.67 Å and 1 N at 1.73 Å", "Bader_charge_in_r²SCAN_e": 3.19, "against": "the line of Si in the perfect crystal", "shift_eV": {"r²SCAN": -1.19, "HSE06": -1.2, "PBEsol": -1.22}, "agreement_between_methods": "The three methods agree on the sign. They span 0.03 eV, or 2% of their mean size.", "parts_in_r²SCAN_eV": {"initial_state": -1.41, "screening": 0.22}, "alignment_and_images_included_in_r²SCAN_eV": -1.67, "reference_sites_in_r²SCAN": [{"neighbours": "1 O at 1.63 Å and 3 N at 1.72 to 1.73 Å", "Bader_charge_e": 3.13}]}, {"line": "N 1s", "atom": "N7", "which": "the N whose bonds the defect changes most, or one of several such, which is on or near a site of its own, 1.9 Å from the nearest part of the defect", "neighbours_in_r²SCAN": "2 Si at 1.61 to 1.62 Å", "Bader_charge_in_r²SCAN_e": -2.22, "against": "the line of N in the perfect crystal", "shift_eV": {"r²SCAN": -4.4, "HSE06": -4.46, "PBEsol": -4.26}, "agreement_between_methods": "The three methods agree on the sign. They span 0.20 eV, or 5% of their mean size.", "parts_in_r²SCAN_eV": {"initial_state": -4.22, "screening": -0.18}, "alignment_and_images_included_in_r²SCAN_eV": -1.6, "reference_sites_in_r²SCAN": [{"neighbours": "3 Si at 1.72 to 1.73 Å", "Bader_charge_e": -2.31}]}, {"line": "O 1s", "atom": "O2", "which": "part of the defect itself, on no site of O's own or sharing one", "neighbours_in_r²SCAN": "2 Si at 1.60 Å", "Bader_charge_in_r²SCAN_e": -1.63, "against": "the line of O in the perfect crystal", "shift_eV": {"r²SCAN": -1.94, "HSE06": -1.94, "PBEsol": -1.88}, "agreement_between_methods": "The three methods agree on the sign. They span 0.06 eV, or 3% of their mean size.", "parts_in_r²SCAN_eV": {"initial_state": -2.11, "screening": 0.17}, "alignment_and_images_included_in_r²SCAN_eV": -1.67, "reference_sites_in_r²SCAN": [{"neighbours": "2 Si at 1.63 Å", "Bader_charge_e": -1.64}]}], "structure_in_r²SCAN": {"shape": "One Si lies between the sites, with 3 O at 1.60 to 1.67 Å and 1 N at 1.73 Å. One O lies on a 3-fold site of N, with 2 Si at 1.60 Å. A 4-fold site of Si is empty, 1.23 Å from the Si and 1.76 Å from the O. A 4-fold site of Si is empty, 2.01 Å from the Si and 1.80 Å from the O. The two empty sites are 2.94 Å apart. Those two atoms are 1.60 Å apart.", "largest_force_eV_per_Å": 0.03, "nearest_and_most_shifted_atoms": {"columns": "atom, x, y and z (Å from the defect's middle), Bader charge (e), and initial-state shift (eV; N 1s, O 1s and Si 2p) from its own site in the perfect crystal, or for one of the defect's own atoms from its reference", "rows": ["Si1 -0.519 0.204 0.520 +3.19 -1.41", "O2 0.412 -0.596 -0.513 -1.63 -2.11", "Si3 1.307 -1.733 -1.191 +3.17 -1.70", "O4 -1.557 -0.835 1.289 -1.63 -1.85", "O5 -1.546 1.108 -0.435 -1.62 -1.87", "N6 0.289 1.045 1.803 -2.30 -1.90", "N7 0.263 0.916 -3.064 -2.22 -4.22", "N8 1.184 -1.908 1.964 -2.23 -3.87", "N9 1.212 2.326 -0.456 -2.22 -4.02", "O10 2.888 -1.408 -0.958 -1.64 -1.54", "N11 0.993 -3.269 -0.473 -2.31 -1.90", "N12 0.976 -1.870 -2.880 -2.31 -1.82", "Si13 0.042 0.987 3.505 +3.11 -1.36", "Si14 1.404 2.213 1.145 +3.10 -2.78", "Si15 -3.165 -0.640 1.198 +3.12 -1.51", "Si16 1.266 2.077 -3.590 +3.11 -2.68", "Si17 0.038 -0.581 -3.627 +3.11 -2.67", "Si18 1.395 -3.349 1.229 +3.11 -2.50", "Si19 1.394 3.755 -1.215 +3.11 -2.62"]}, "primitive_cell_Å": ["0.0000 0.0000 4.8559", "4.4423 2.7505 0.0000", "-4.4423 2.7505 0.0000"], "supercell_matrix": [[-2, 2, 1], [-2, -2, -1], [0, -2, 1]], "nearest_image_Å": 13.5}, "run_times": ["r²SCAN relaxation in VASP, with core levels and a triplet's single point (159 atoms): 1,387 s on 16 vCPUs (AMD EPYC).", "r²SCAN relaxation of the perfect cell in VASP, with core levels (160 atoms): 292 s on 16 vCPUs (AMD EPYC).", "r²SCAN single point in VASP, and its Bader charges in critic2, 2 runs (159 to 160 atoms): 345 to 393 s each on 16 vCPUs (AMD EPYC, Intel Xeon).", "r²SCAN single points without a core hole and with each, in VASP, from a semilocal warm-up, 4 runs (159 to 160 atoms): 330 to 745 s each on 16 vCPUs (AMD EPYC).", "HSE06 single point without a core hole, in VASP, from a semilocal warm-up, 2 runs (159 to 160 atoms): 838 to 977 s each on 16 vCPUs (AMD EPYC, Intel Xeon).", "HSE06 single point with a core hole, in VASP, from a semilocal warm-up, 6 runs (159 to 160 atoms): 564 to 1,033 s each on 16 vCPUs (AMD EPYC, Intel Xeon).", "PBEsol single points without a core hole and with each, in VASP, from a semilocal warm-up, 4 runs (159 to 160 atoms): 149 to 579 s each on 16 vCPUs (AMD EPYC).", "PBEsol single point without a core hole, in VASP, from a semilocal warm-up (160 atoms): 70 s on 16 vCPUs (AMD EPYC)."]}